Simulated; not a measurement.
{"formula": "Fe3Rh4Zn", "space_group": "R-3m", "property": "surface energy and work function", "of": {"face": "(1 1 -2 0)", "termination": "Fe3Rh4Zn, with Fe3Rh4Zn at 2.11 Å beneath it as cut"}, "method": {"name": "r²SCAN on a slab", "program": "dft", "known_error": "In our r²SCAN tests on four faces of Fe and Ni, work functions were 0.25 to 1.0 eV too low, and Fe's mean surface energy matched measurement; other magnets' are untested."}, "notes": ["The slab was started in the crystal's magnetic order, and no other was tried at the face.", "The surface stress is rough: in our test on one face of a metal, it went from 0.8 to 1.9 N/m with the mesh and the thickness.", "The moments are sizes, for each element's outermost atoms, however deep those lie. Each is within a sphere whose radius is about 0.4 of its atom's shortest bond, so a change in that bond at the face changes the value by that alone.", "The cut breaks 23.7 Fe–Rh (2.56 to 2.62 Å), 15.8 Rh–Rh (2.94 to 3.04 Å), 7.9 Fe–Fe (3.01 Å), 7.9 Fe–Zn (2.97 Å) and 7.9 Rh–Zn (2.60 Å) bonds per nm², for the two new faces together.", "The slab is bare and stoichiometric. A learned potential (PET-OMat) chose its cut and starting positions, from which r²SCAN relaxed it. A reconstruction may have been missed, and no other thickness was tried.", "The remaining notes are on the crystal's structure and ground state.", "r²SCAN can give a metal moments that are too large, or that the real one lacks, and can choose the wrong order."], "caution": "The crystal's structure or ground state is in some doubt; see the notes after the results.", "structure": {"cell": {"a": 4.229, "c": 20.74}, "sites": [["Fe", "3a", 0, 0, 0], ["Fe", "6c", 0, 0, 0.2481], ["Rh", "6c", 0, 0, 0.123], ["Rh", "6c", 0, 0, 0.3729], ["Zn", "3b", 0, 0, 0.5]], "relaxed_in": "r²SCAN", "starting_structure": "a guess, made by putting other elements into another crystal's structure, and relaxing or resizing it with learned potentials", "slab": {"atoms": 40, "thickness_A": 10.6, "surface_cell": {"a": 7.32, "b": 7.33, "gamma": 70.6}}}, "values": {"surface_energy_J_per_m2": 2.2, "work_function_eV": 4.69, "tensile_surface_stress_averaged_over_directions_N_per_m": 2.4, "outer_atoms_move_out_from_slab_middle_A": {"Rh": -0.1, "Fe": 0.0, "Zn": 0.08}, "moment_within_spheres_of_topmost_atoms_μB": {"Rh": 0.86, "Fe": 3.45}, "their_moment_within_spheres_in_the_crystal_μB": {"Rh": 0.94, "Fe": 3.46}}, "ground_state": {"method": "r²SCAN", "program": "dft", "energy_above_hull_meV_per_atom": 0, "magnetic_order": "ferromagnetic"}, "notes_on_the_results": {"notes": ["The remaining notes are on the crystal's structure and ground state.", "The ground state leaves out spin–orbit coupling, which is strong on Rh, and can change or remove the moments, and with them the order and any gap."]}, "run_times": {"this_property": ["The learned potential PET-OMat, first guess at the structure, which DFT may not use (8 atoms): 12 s on 4 vCPUs (AMD EPYC).", "The learned potential PET-OMat, screening and relaxations of candidate slabs, 3 runs (at most 96 atoms): from 30 s (1 face) to 2.3 min (15 faces) on 16 vCPUs, summing to 3.4 min.", "r²SCAN relaxation in a fixed cell, 5 runs (spin-polarised, cell with vacuum): from 26 s (16 atoms, 81 k-points, 5 steps) to 3.2 min (48 atoms, 25 k-points, 4 steps) on 16 vCPUs, summing to 7.9 min.", "r²SCAN single point, 10 runs (spin-polarised): from 66 s (8 atoms, 1,872 k-points) to 3.6 min (48 atoms, 56 k-points, cell with vacuum) on 16 vCPUs, summing to 19 min.", "Together these used 8.0 vCPU-hours.", "These runs were for 5 cuts of its faces together."]}}